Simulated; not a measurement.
{"formula": "CaAg2Zn", "space_group": "Cmcm", "property": "Bader charges", "method": {"name": "r²SCAN, with Bader's analysis of the density", "program": "our DFT code", "known_error": "In our tests on over 100 crystals, our DFT code's and VASP's mean charges of an element differed by 0.01 e in the median, and by about 0.3 e at most, in perchlorates, where our DFT code's match a calculation with all the electrons."}, "notes": ["Sites are numbered by element in the order of the structure's list, and are given only where an element's atoms differ by 0.05 e or more.", "A Bader charge is not an oxidation state: in a salt it's usually smaller, and in an alloy it also counts how the atoms share the space.", "Our own script averages the atoms' charges, and gives any maximum of the density on a bond between two like atoms of a non-metal or metalloid to those atoms.", "Electrons between the atoms, as in an electride, count as an atom's unless the density has a maximum there."], "caution": "The crystal's structure or ground state is in some doubt; see the notes after the results.", "values": {"mean_charges_e": {"Ca": 1.42, "Ag": -0.63, "Zn": -0.16}, "charges_of_unlike_sites_e": {"Ag1": -0.81, "Ag2": -0.45}, "mean_basin_volumes_Å3": {"Ca": 15.0, "Ag": 25.7, "Zn": 19.4}}, "structure": {"cell": {"a": 3.922, "b": 19.609, "c": 4.465}, "sites": [["Ca", "4c", 0, 0.1018, 0.25], ["Ag", "4c", 0, 0.461, 0.25], ["Ag", "4c", 0, 0.742, 0.25], ["Zn", "4c", 0, 0.3308, 0.25]], "relaxed_in": "r²SCAN", "starting_structure": "a calculated one from the Alexandria database"}, "ground_state": {"method": "r²SCAN", "program": "our DFT code", "energy_above_hull_meV_per_atom": 43, "magnetic_order": "none"}, "notes_on_the_results": {"notes": ["The remaining notes are on the crystal's structure and ground state.", "Another structure of this formula, one built by analogy with a form of CaAg₂Al, in space group Pnma, lies 42 meV per atom below the crystal."]}, "run_times": {"this_property": ["Our DFT code, r²SCAN single point with Bader charges (8 atoms, 560 k-points): 24 s on 4 vCPUs (Intel Xeon)."]}}